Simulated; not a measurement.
{"formula": "NaAg(NO2)2", "space_group": "Fdd2", "property": "refractive index and optical absorption", "method": {"name": "r²SCAN by independent particles, moved to HSE06's gap, without excitons, local fields, phonons or spin–orbit coupling", "program": "dft", "known_error": "In our tests on 54 crystals with direct gaps over 1.2 eV, it missed the refractive index measured below the gap by 3% on average, while Abbe numbers were about a quarter too high, and absorption near the edge was often only half the measured."}, "notes": ["Local fields, which are strong in a molecule or a molecular ion, would lower the index most along its bonds, and can halve the birefringence.", "The onsets share the error of HSE06's gap. In our tests on 80 compounds of Cu or Ag, HSE06 missed the measured gap by 0.35 eV on average, and was usually too narrow.", "Coordinates of k are in the reciprocal axes of the conventional cell.", "The remaining notes are on the crystal's structure and ground state.", "r²SCAN puts Cu's and Ag's filled d levels too high, so such a compound's gap is typically 0.8 to 1.5 eV too narrow, and can close."], "values": {"refractive_index_at_long_wavelengths": 1.72, "electronic_permittivity": 2.95, "refractive_index_at_589_nm": 1.76, "refractive_index_at_589_nm_by_polarisation": {"along a": 1.55, "along b": 2.0, "along c": 1.7}, "birefringence_at_long_wavelengths": 0.399, "birefringence_at_589_nm": 0.447, "abbe_number": 21, "onset_of_direct_absorption_at_1_per_μm_eV": 3.93, "onset_above_band_gap_eV": 0.15, "onset_of_direct_absorption_at_10_per_μm_eV": 3.98, "direct_absorption_at_589_nm_per_μm": 0, "efficiency_of_an_ideal_solar_cell_0.5_μm_thick_by_direct_absorption_percent": 0.1}, "structure": {"cell": {"a": 7.506, "b": 11.03, "c": 10.603}, "sites": [["Na", "8a", 0, 0, 0], ["Ag", "8a", 0, 0, 0.4864], ["N", "8a", 0, 0, 0.2782], ["N", "8a", 0, 0, 0.7559], ["O", "16b", 0.0383, 0.4084, 0.1913], ["O", "16b", 0.0303, 0.0939, 0.2156]], "relaxed_in": "r²SCAN", "starting_structure": "a measured one from the Crystallography Open Database"}, "ground_state": {"method": "r²SCAN", "program": "dft", "energy_above_hull_meV_per_atom": 143, "magnetic_order": "none"}, "notes_on_the_results": {"notes": ["Every transition is moved up by 1.44 eV, which makes the least direct gap 3.93 eV, as in HSE06. The band gap in HSE06 is 3.78 eV, and without phonons nothing is absorbed between the two.", "The transition across r²SCAN's least direct gap, at a point near k = (0.01, 0.7, 0), is weak: its Kane energy 2|p|²/m is 0.07 eV, as a mean over polarisations (0.00 along a, 0.13 along b and 0.07 along c). That is summed over the 2 transitions within about 0.03 eV of the lowest. The first transition at that point whose mean Kane energy is 1 eV or more lies 2.98 eV higher. But absorption is strong just above that gap, so the transition across the least direct gap doesn't describe the edge.", "The polarisations' onsets lie close together: their spread, from where one reaches 1 per μm to where all do, is 0.04 eV.", "Up to 11 eV, the mean ε₂, smoothed, has 6 peaks, of which the lowest in energy and the most prominent are 2.2 at 4.1 eV, 2.2 at 5.9 eV, 4.9 at 7.1 eV and 1.4 at 8.5 eV."]}, "run_times": {"this_property": ["HSE06 single point with band energies (16 atoms, 45 k-points, bands at 8 k-points): 40 s on 16 vCPUs (AMD EPYC).", "r²SCAN single point with independent-particle optics, 2 runs (16 atoms, 72 k-points): 21 s (1 k-point for the optics, 24 empty bands) and 4.3 min (48 empty bands) on 4 vCPUs (AMD EPYC).", "Together these used 29 vCPU-minutes."]}}